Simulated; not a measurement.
{"formula": "Nb2Pd2Pt", "space_group": "Immm", "property": "optical response and colour of a metal", "method": {"name": "r²SCAN", "program": "dft", "known_error": "In our tests on 21 metals, its reflectance near 633 nm missed the measured one by 4 percentage points in the median, but by 19 to 28 in copper, TiN and AuAl₂, and in an earlier test by 38 in VN."}, "notes": ["The spectrum is that of independent particles, without local fields or spin–orbit coupling. The free electrons' damping isn't calculated, but taken as 0.1 eV. The transitions between bands are smeared by 0.1 eV, and their lifetimes, which would smooth peaks and dips, are left out.", "A reflectance is a flat surface's at normal incidence, and the colour is that of its mirror reflection in daylight. They and ε are means over polarisations. The film is free-standing and has that mean ε, and the sunlight is AM1.5G. The sphere is far smaller than the wavelength, and a value for a range is a mean over photon energy. The dip is the lowest clear local minimum from 390 to 750 nm, and its place is only rough.", "The lowest plasmon is taken as the first energy at which ε₁ rises through zero with an ε₂ under 2, or under 5 if that zero is sharp. The strongest peak of energy loss can lie far higher. Over 8 eV ε₁ often grazes zero, so the plasmon can be many eV wide, and another zero could have counted. Its energy hasn't been tested against measurement."], "values": {"unscreened_plasma_energy_of_free_electrons_eV": 5.68, "least_unscreened_plasma_energy_over_polarisations_eV": 3.61, "polarisation_of_plasmon_and_onset": "along a", "lowest_plasmon_eV": 12.21, "interband_onset_eV": null, "reflectance_percent": {"450 nm": 53, "550 nm": 54, "633 nm": 56, "650 nm": 56}, "permittivity_at_633_nm": {"ε1": 0.34, "ε2": 22}, "dip_in_reflectance": {"wavelength_nm": 480, "reflectance_percent": 50}, "interband_ε2": {"0.5 eV": 41, "0.75 eV": 45, "1 eV": 44, "1.25 eV": 34, "1.5 eV": 26, "2 eV": 21, "3 eV": 22, "5 eV": 12}, "colour_CIELAB": {"L*": 78, "a*": 2, "b*": 1, "C*": 2}, "sunlight_absorbed_by_an_opaque_piece_percent": 38, "daylight_through_a_10_nm_film_percent": 20, "width_of_hyperbolic_range_eV": 0.0, "absorption_of_a_small_sphere_in_water_um2_per_um3": {"400 to 700 nm": 11, "700 to 1350 nm": 4.3}, "mean_interband_ε2_from_800_to_2500_nm": 38}, "structure": {"cell": {"a": 2.784, "b": 4.005, "c": 14.217}, "sites": [["Nb", "4i", 0, 0, 0.3949], ["Pd", "4i", 0, 0, 0.2007], ["Pt", "2a", 0, 0, 0]], "relaxed_in": "r²SCAN", "starting_structure": "a calculated one from the Alexandria database"}, "ground_state": {"method": "r²SCAN", "program": "dft", "energy_above_hull_meV_per_atom": 30, "magnetic_order": "none"}, "notes_on_the_results": {"notes": ["The free electrons' plasma energy is 5.68 eV (7.1 along a, 5.7 along b and 3.6 along c). The plasmon is given for light polarised along a, where the crystal conducts best. With the transitions between bands, the lowest plasmon lies at 12.21 eV, where that polarisation's ε₁ rises through zero and ε₂, with the free electrons' part, is 1.7.", "For light polarised along a, the ε₂ of the transitions between bands is already over 1 at 0.3 eV, the lowest energy that is looked at, so no onset is given. A clear window, in which it stays under 1 just above the plasmon, is looked for only where the plasmon lies under 5 eV.", "At 633 nm, by axis, ε is −2.6 + 21i along a, −2.8 + 20i along b and 6.4 + 24i along c. Depending on the polarisation, it reflects 57% along a, 56% along b and 53% along c, a contrast of 3 points by the unrounded values.", "The absorption of a small sphere of it in water has no strong, clear peak between 0.5 and 5 eV, but rises to 45 μm² per μm³ by 5 eV. The sphere's plasmon needs ε₁ near −3.5 and a small ε₂.", "From 0.49 eV to 3.19 eV, ε₁ is negative for one polarisation and positive for another, and that is the widest of several such stretches. But to count as hyperbolic it has to be larger in size than ε₂ in both, and no such range is 0.05 eV wide. Within that stretch it comes nearest at 0.79 eV, where ε is −69 + 61i along a, −22 + 45i along b and 26 + 48i along c."]}, "run_times": {"this_property": ["r²SCAN single point with independent-particle optics (5 atoms, 768 k-points, 384-point k-mesh for the optics, 92 bands, k·p interpolation between the k-points): 70 s on 4 vCPUs (AMD EPYC)."]}}